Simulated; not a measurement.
{"formula": "Rb2KUS4", "space_group": "P2/m", "property": "electric field gradients and quadrupole couplings", "method": {"name": "r²SCAN+rVV10", "program": "dft", "known_error": "In our tests on 74 crystals, none a known magnet or with a U, 83 quadrupole couplings lay typically 10% from the measured ones, but small ones can be far off, and in four salts with nearly degenerate d orbitals Fe's Mössbauer splittings were mostly 1.6 to 3 times too large."}, "notes": ["The gradients are for atoms at rest. Vzz is the tensor's principal value of largest size. A coupling is the size of eQVzz/h, for the isotope's tabulated quadrupole moment Q (Stone, IAEA, INDC(NDS)-0833, 2021). A site's number counts its element's sites in the structure's order.", "Spin–orbit coupling is left out, which can move the gradients at and beside U. In our tests it moved some heavy elements' by next to nothing, and Bi's in Bi₂Se₃ by over half.", "The gradients are those of the magnetic state, whose order, uneven filling of the orbitals or slight distortion can give a site a gradient or an asymmetry that the structure's symmetry forbids. Where it makes a site's atoms differ, the largest is given. An NQR line leaves out the hyperfine field of that order, which would split it.", "The remaining notes are on the crystal's structure and ground state.", "A partly filled 5f shell has several states in r²SCAN, and a calculation can end in one that is up to 0.1 eV per atom above the lowest, with another gap and another ranking of the magnetic orders.", "The ground state's moments on uranium are the spins alone, without the orbital moments that spin–orbit coupling brings. The real moments on uranium, and their order, may be quite different, or they may vanish.", "r²SCAN puts the filled 5f levels of uranium too high and the empty ones too low, so the real gap may be much wider than r²SCAN's.", "With spin–orbit coupling a gap in r²SCAN+rVV10 is usually too narrow, so it needn't be nearer the real one than the gap without.", "r²SCAN+rVV10 can choose the wrong magnetic order, or give one to a crystal that really has none."], "caution": "Some of these results are doubtful; see the notes after them.", "structure": {"cell": {"a": 7.584, "b": 4.189, "c": 7.862, "beta": 108.01}, "sites": [["Rb", "1a", 0, 0, 0], ["Rb", "1e", 0.5, 0.5, 0], ["K", "1f", 0, 0.5, 0.5], ["U", "1g", 0.5, 0, 0.5], ["S", "2m", 0.2915, 0, 0.6959], ["S", "2n", 0.3021, 0.5, 0.3081]], "relaxed_in": "r²SCAN+rVV10", "starting_structure": "a calculated one from the Alexandria database"}, "values": {"sites": {"Rb1": {"Vzz_1e21_V_per_m2": -4.41, "asymmetry": 0.21, "isotope": "87Rb", "quadrupole_coupling_size_MHz": 14.2, "highest_NQR_line_MHz": 7.16}, "Rb2": {"Vzz_1e21_V_per_m2": -7.22, "asymmetry": 0.55, "isotope": "87Rb", "quadrupole_coupling_size_MHz": 23.3, "highest_NQR_line_MHz": 12.2}, "K": {"Vzz_1e21_V_per_m2": -2.12, "asymmetry": 0.83, "Vzz_axis": "at 50° to its shortest bond (to S)", "isotope": "39K", "quadrupole_coupling_size_MHz": 3.09, "highest_NQR_line_MHz": 1.71}, "U": {"Vzz_1e21_V_per_m2": null}, "S1": {"Vzz_1e21_V_per_m2": 1.86, "asymmetry": 0.92, "isotope": "33S", "quadrupole_coupling_size_MHz": 3.12, "highest_NQR_line_MHz": 1.77}, "S2": {"Vzz_1e21_V_per_m2": -4.43, "asymmetry": 0.09, "isotope": "33S", "quadrupole_coupling_size_MHz": 7.44, "highest_NQR_line_MHz": 3.72}}}, "ground_state": {"method": "r²SCAN+rVV10", "program": "dft", "energy_above_hull_meV_per_atom": 25, "magnetic_order": "antiferromagnetic"}, "notes_on_the_results": {"notes": ["In 10²¹ V/m², Vzz comes out as +31.6 (asymmetry 0.89) at U. That isn't given as a value, since the f shell may be partly filled, and this calculation can't be relied on for which of its orbitals are filled.", "Where the asymmetry is near 1, Vzz's sign and axis say little."]}, "run_times": {"this_property": ["r²SCAN+rVV10 single point with electric field gradients (16 atoms, 90 k-points, spin-polarised): 33 s on 16 vCPUs (Intel Xeon)."]}}